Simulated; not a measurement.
{"title": "A matched pair for the selective deposition of C-doped Si: SiH₃Me, with no inhibitor, on H-terminated Ge and on SiO₂", "precursor": "SiH₃Me [methylsilane]", "series": ["Selective deposition: SiH₃Me [methylsilane], with no inhibitor, on two surfaces. The first is each member in turn, and the second is amorphous SiO₂ with 4.1 OH per nm²", "Selective deposition: each precursor, with no inhibitor, on two surfaces. The first is Ge(100)-(2×1), with one H on each dimer atom, and the second is amorphous SiO₂ with 4.1 OH per nm²"], "method": "Plane-wave PAW DFT, on periodic slabs. Learned potentials quenched any glass and proposed the poses and paths, and r²SCAN+rVV10 refined the lowest, so it gives the structures, bond lengths and charges. The other functionals' energies are single points on those structures, with hybrids only where the slab has a gap. A lower pose or path may exist, and only a few sorts of first reaction were searched.", "known_errors": "Such calculations failed our test of whether they predict a measured selectivity. A kinetic rule, which we fixed beforehand, turned their energies into a call of growth on one surface, on the other, or with no selectivity. It was right for 22 of 50 published cases (44%), where always saying “no selectivity” is right for 25. Of the 25 selective cases it got 6 and had 3 backwards, and it called 9 of the other 25 selective. Where all the functionals agreed it was right for 19 of 38. On 24 further cases it got 11, as does that same guess. This tests the slabs, the energies and that rule together, and says nothing of any one energy's accuracy. The simpler comparisons of rates that are given here weren't tested themselves, and neither they nor the methods' agreement should be read as a forecast of whether or where a film grows. Each surface is one small, ideal patch, which is taken to stay as it is. A rate is that of the most reactive site that was found, however scarce, so a face with few such sites can seem as reactive as one with many. Steps, grain boundaries, dirt, later reactions, the precursor's decomposition in the gas and the growth of nuclei are left out, so a ratio of first steps' rates isn't a film's selectivity. This method's transition states missed our check against measurements: r²SCAN+rVV10 put 18 of 19, mostly of small molecules on silicon and metals, lower against the gas than experiments do, and was off by 0.38 eV on average (76% of their mean size, or 3.7 decades in a rate at 250 °C), and rev-vdW-DF2 by 0.30 eV (59%). A second check judged r²SCAN+rVV10's mean errors by pass marks that we fixed beforehand. Its measurements are mostly of small molecules, and its desorptions mostly of weakly bound ones, near 200 K. The 55 free-energy barriers to desorption from metals were 22% off, mostly too high, which passes, but is no better than guessing one value for all (rev-vdW-DF2 was 30% off, mostly too low, and misses). Without Au and Ag r²SCAN+rVV10's error is 32%, which would miss. The 31 on bare oxides and graphite were 18% off, which passes (rev-vdW-DF2 was 29% off, and misses). The 20 prefactors of desorption were 1.5 decades off, mostly too high, which only just passes, but is no better than guessing one value for all. The 16 free-energy barriers to a first reaction on metals were 26% off, mostly too low, which misses (rev-vdW-DF2 was 26% off, mostly too low, and misses). The 14 free-energy barriers to a layer's decomposition on metals were 51% off, mostly too high, which misses, and is no better than guessing one value for all (rev-vdW-DF2 was 50% off, and misses). The worst was four times too high, in a perfect layer that left its fragments no free site, and 3 more layers gave no value. The 10 chances that a precursor reacts at a collision were 4.2 decades off, too high in 8, which misses, and is no better than guessing one value for all (rev-vdW-DF2 was 4.0 decades off, too high in 8, and misses). About half of those references are our estimates from the dose that saturates a face, whereas the calculation is for its best site. The 12 chances that H₂ or CH₄ reacts at a collision with a metal were 1.6 decades off, too high in 12, which passes (rev-vdW-DF2 was 1.0 decades off, too high in 10, and passes). The 43 full layers' densities were 27% off, which misses. On metals the outcome was right for 42 of 43 molecules that react on heating, and 18 of 27 that leave whole, which misses. Another 5 of its slowest cases hadn't ended. No rate was checked for a precursor of Mo, Ru or Hf, on a native oxide, or for any precursor on a layer. Our H-terminated Ge(100) is taken to keep all its H, but a dimer's loss of H₂ costs only 1.3 eV on average in r²SCAN+rVV10. So a hot face has some bare dimers, whose reactions are left out, and can outweigh those that are given. The SiO₂ slab isn't in its lowest form. The values here count from the slab as it was prepared, unless they say otherwise.", "definitions": "Energies are electronic ones, in eV, with no zero-point term. A binding energy, a top and a reaction energy count from the surface and the molecule apart, and are negative where they lie lower. A reaction's top is its highest saddle, or what stands in for one, and its products may lie higher still. Its barrier is that top above the whole molecule's bound state, as it's given. No barrier was searched between that state and the gas or a path's start, so the desorption barrier is taken as the binding's size. A reaction's values are those of the site where its path was followed, and its product may lie lower at another. A table of the fastest reaction's rates takes each method's own fastest at each temperature. A star marks what is bound to the surface, and ·H a molecule or ligand that has taken up a hydrogen.", "rates": {"about": "Rates are by transition-state theory, from each named method's energies on r²SCAN+rVV10's structures, with a value for each temperature. The spread is the range of the methods' logarithms. rev-vdW-DF2 and optB88-vdW are close kin, so their agreement shows little. Gases are ideal, with their translation, rigid rotation, symmetry number and spin. Calculated vibrations are r²SCAN+rVV10's harmonic ones, of the whole molecule and of the surface's light atoms that it engages. A small imaginary one counts as real, and any under 50 cm⁻¹ is raised to that. Estimated vibrations come from a rule of ours, which turns a gas's rigid motions into soft vibrations and is fitted to calculated ones, so their prefactors are only typical ones. On 919 calculated states, most of them outside that fit, it misses the free energy's thermal part by 12% on average (about 13-fold in a rate at 280 °C), and by far more with bulky ligands, so it's shifted to match a like calculated state where there is one. Every site is taken to cover 0.2 nm², to match the calculated one, to ignore its neighbours and to trap each molecule that strikes it while it's empty. Desorption follows from that by detailed balance. “At once” marks a constant over kT/h, about 10¹³ s⁻¹, where this theory fails and no spread is given. A reaction's rate is how fast an unreacted site is converted for good, if that were its only reaction. A product can fall back until its by-product leaves, or until a further step uses it up, which is assumed to take a second. Only the time that a site spends unreacted is counted, so a rate can exceed that step's. The rate includes the wait for a molecule, so it can't exceed the collisions, and methods that all reach that limit may still differ on the barrier. Tunnelling, other conformers and a weakly bound molecule's free gliding are left out, so the spread isn't the whole error. These are single steps on an ideal face, and not rates of growth.", "celsius": [400, 500, 600], "pressures_Pa": {"precursor": 10}}, "surfaces": {"H-terminated Ge": {"is": "Ge(100)-(2×1), with one H on each dimer atom", "slab's_band_edges_from_the_vacuum_eV": {"r²SCAN+rVV10": {"highest_filled": -4.93, "lowest_empty": -3.54}, "HSE06-D3(BJ)": {"highest_filled": -5.11, "lowest_empty": -3.32}}}, "SiO₂": {"is": "amorphous SiO₂ with 4.1 OH per nm²", "note": "This is one patch of 1.5 nm² of one glass, whose sites differ from each other and from other patches'. It has strained small rings, and hollows about 5 Å deep.", "slab's_band_edges_from_the_vacuum_eV": {"r²SCAN+rVV10": {"highest_filled": -8.15, "lowest_empty": -1.93}, "HSE06-D3(BJ)": {"highest_filled": -9.09, "lowest_empty": -1.75}}}}, "precursor_on_the_clean_surfaces": {"H-terminated Ge": {"cell": "1.28 nm², 80 atoms before the gas, 2×2 k-points and 510 eV", "whole_molecule": {"held_by": "no bond or hydrogen bond, going by distances", "shortest_distances_Å": {"its Si to the face's H": 2.96}, "binding_energy_eV": {"r²SCAN+rVV10": -0.25, "rev-vdW-DF2": -0.24, "optB88-vdW": -0.32, "HSE06-D3(BJ)": -0.37, "ωB97M-V": -0.34, "spread": "0.13 eV (52%)"}, "vibrations": "calculated", "desorption": {"log10_rate_constant_per_second": {"r²SCAN+rVV10": ["at once", "at once", "at once"], "rev-vdW-DF2": ["at once", "at once", "at once"], "optB88-vdW": ["at once", "at once", "at once"], "HSE06-D3(BJ)": [12.9, 13.1, "at once"], "ωB97M-V": ["at once", "at once", "at once"]}}}, "fastest_reaction_by_r²SCAN+rVV10_at_500_C": {"equation": "Ge–H* + SiH₃Me → Ge–SiH₂Me* + H₂", "sort": "exchange of its H with the face's Ge–H", "lengths_at_its_top_Å": {"Ge–H, parting": 2.16, "Si–H, parting": 1.9, "H–H, forming": 0.84, "Si–Ge, forming": 3.71}, "barrier_eV": {"r²SCAN+rVV10": 1.72, "rev-vdW-DF2": 1.48, "optB88-vdW": 1.5, "HSE06-D3(BJ)": 1.72, "ωB97M-V": 2.13, "spread": "0.65 eV (38%)"}, "top_eV": {"r²SCAN+rVV10": 1.46, "rev-vdW-DF2": 1.24, "optB88-vdW": 1.18, "HSE06-D3(BJ)": 1.34, "ωB97M-V": 1.8, "spread": "0.62 eV (42%)"}, "reaction_energy_with_the_by_product_in_the_gas_eV": {"r²SCAN+rVV10": -0.34, "rev-vdW-DF2": -0.38, "optB88-vdW": -0.45, "HSE06-D3(BJ)": -0.46, "ωB97M-V": -0.29, "spread": "0.17 eV (50%)"}, "desorption_barrier_of_the_by_product_eV": {"r²SCAN+rVV10": 0.05, "rev-vdW-DF2": 0.04, "optB88-vdW": 0.06, "HSE06-D3(BJ)": 0.07, "ωB97M-V": 0.07, "spread": "0.03 eV"}, "vibrations": "calculated", "log10_prefactor_per_second_at_500_C": 11.8}, "log10_rate_of_the_fastest_reaction_per_site_per_second": {"r²SCAN+rVV10": [-10.3, -8.8, -7.6], "rev-vdW-DF2": [-8.6, -7.3, -6.3], "optB88-vdW": [-8.2, -6.9, -6.0], "HSE06-D3(BJ)": [-9.4, -8.0, -6.9], "ωB97M-V": [-12.8, -10.9, -9.5], "spread": [4.6, 4.0, 3.5]}, "other_reactions": [{"equation": "SiH₃Me → SiH₂Me* + H*", "r²SCAN+rVV10": {"top_eV": 1.63, "reaction_energy_eV": -0.2}, "notes_on_the_results": {"doubts": ["At 500 °C its product mostly falls back."]}}]}, "SiO₂": {"cell": "1.45 nm², 101 atoms before the gas, 1×1 k-points and 540 eV", "whole_molecule": {"held_by": "no bond or hydrogen bond, going by distances", "shortest_distances_Å": {"its H to the face's H": 2.08}, "bader_charge_of_the_bound_molecule_e": 0.02, "binding_energy_eV": {"r²SCAN+rVV10": -0.48, "rev-vdW-DF2": -0.48, "optB88-vdW": -0.65, "HSE06-D3(BJ)": -0.6, "ωB97M-V": -0.53, "spread": "0.17 eV (35%)"}, "vibrations": "calculated", "desorption": {"log10_prefactor_per_second_at_500_C": 14.6, "log10_rate_constant_per_second": {"r²SCAN+rVV10": [12.2, 12.5, 12.7], "rev-vdW-DF2": [12.2, 12.5, 12.7], "optB88-vdW": [10.9, 11.4, 11.7], "HSE06-D3(BJ)": [11.3, 11.7, 12.0], "ωB97M-V": [11.8, 12.2, 12.4], "spread": [1.3, 1.1, 1.0]}}}, "fastest_reaction_by_r²SCAN+rVV10_at_500_C": {"equation": "O–H* + SiH₃Me → O–SiH₂Me* + H₂", "sort": "exchange of its H with the face's O–H", "lengths_at_its_top_Å": {"O–H, parting": 1.18, "Si–H, parting": 1.72, "H–H, forming": 1.03, "Si–O, forming": 1.84}, "barrier_eV": {"r²SCAN+rVV10": 1.49, "rev-vdW-DF2": 1.5, "optB88-vdW": 1.56, "HSE06-D3(BJ)": 1.64, "ωB97M-V": 1.78, "spread": "0.29 eV (19%)"}, "top_eV": {"r²SCAN+rVV10": 1.01, "rev-vdW-DF2": 1.02, "optB88-vdW": 0.91, "HSE06-D3(BJ)": 1.05, "ωB97M-V": 1.25, "spread": "0.34 eV (34%)"}, "reaction_energy_with_the_by_product_in_the_gas_eV": {"r²SCAN+rVV10": -1.1, "rev-vdW-DF2": -1.08, "optB88-vdW": -1.28, "HSE06-D3(BJ)": -1.07, "ωB97M-V": -1.13, "spread": "0.21 eV (19%)"}, "desorption_barrier_of_the_by_product_eV": {"r²SCAN+rVV10": 0.04, "rev-vdW-DF2": 0.05, "optB88-vdW": 0.07, "HSE06-D3(BJ)": 0.06, "ωB97M-V": 0.05, "spread": "0.03 eV"}, "vibrations": "calculated", "log10_prefactor_per_second_at_500_C": 10.8}, "log10_rate_of_the_fastest_reaction_per_site_per_second": {"r²SCAN+rVV10": [-6.8, -5.9, -5.2], "rev-vdW-DF2": [-6.9, -5.9, -5.2], "optB88-vdW": [-6.0, -5.2, -4.5], "HSE06-D3(BJ)": [-7.1, -6.1, -5.4], "ωB97M-V": [-8.6, -7.5, -6.5], "spread": [2.6, 2.3, 2.0]}}}, "comparison": {"about": "These are calculated steps on ideal slabs, and no forecast of whether or where a film grows, even where the methods agree. A rule that we built on such steps called 22 of 50 published cases of selective deposition rightly (44%), where always saying “no selectivity” gets 25. What follows comes from the same states as the rates above. The precursor's uptake is how often an empty site gains it for at least a second. Where the bound molecule stays that long, every collision is assumed to count, less any that a calculated saddle before that state turns back. Otherwise it's the collisions times the chance of its likeliest reaction that leaves its central atom there. It has a range where a product can fall back or carry that atom off, or where the whole molecule, if it ignored its neighbours, would fill most sites but leaves within a second, as the further step that uses that state up takes a second or no time. Where r²SCAN+rVV10 has a by-product leave within that second, its calculated exit is the further step, and gives no range.", "log10_of_the_precursor's_uptake_on_H-terminated Ge_over_that_on_SiO₂": {"r²SCAN+rVV10": [-3.5, -2.9, -2.4], "rev-vdW-DF2": [-1.8, -1.4, -1.1], "optB88-vdW": [-2.1, -1.7, -1.4], "HSE06-D3(BJ)": [-2.3, -1.9, -1.5], "ωB97M-V": [-4.2, -3.5, -3.0], "spread": [2.4, 2.1, 1.9]}, "at_500_C": "By r²SCAN+rVV10, on H-terminated Ge the precursor is taken up by reacting (Ge–H* + SiH₃Me → Ge–SiH₂Me* + H₂), at about 10^-9 s⁻¹. On H-terminated Ge every H is taken to stay, but some may leave as H₂ at this temperature, and the uptake at the freed atoms, which is left out, could be far faster and so overturn any lead of the other face's. On SiO₂ the precursor is taken up by reacting (O–H* + SiH₃Me → O–SiH₂Me* + H₂), at about 10^-6 s⁻¹. Its calculated uptake is at least tenfold faster on SiO₂ by all 5 methods. It's under 10^-4 s⁻¹ on both by all 5 methods."}, "run_times": {"about": "Measured hours of all the calculations that this pair draws on, most of which other records share. A card is a GPU.", "programs": ["dft", "dft", "PET-MAD-S 1.6.0", "simple-dftd3 1.7"], "r²SCAN+rVV10": {"core_hours": 119.13}, "rev-vdW-DF2": {"core_hours": 8.09}, "optB88-vdW": {"core_hours": 11.36}, "HSE06-D3(BJ)": {"core_hours": 48.51}, "ωB97M-V": {"core_hours": 87.06, "card_hours": 0.01}, "searches, and other runs": {"core_hours": 52.25, "card_hours": 0.08}}}